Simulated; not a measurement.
{"series": "Rh through openings in monolayer 1H-MoTe₂", "what_changes": "the opening", "about": "These values are gathered from the members' own records, and the series may have further members that aren't given here. A pair of members is compared in the methods that have both. The methods disagree on it if two put it in opposite orders, each by more than any stated margin, and it's otherwise too close to tell if one is within that margin. Signs are counted likewise. A percentage is null where the mean size is within the margin. Agreement between methods doesn't show that they're right.", "quantities": [{"quantity": "the barrier for one neutral atom to pass through, from where it lands on the upper face (0 where it falls into the opening; a low one can hide a deep trap, as it leaves out the energy to get away), in eV", "methods_and_checks": ["Plane-wave PAW DFT in our DFT code, on a neutral, free-standing sheet. r²SCAN+rVV10 (in TaS₂ and NbS₂, rev-vdW-DF2) relaxed the minima and paths, which the learned potential PET-MAD-S 1.6 proposed, and the other functionals are single points at its structures. The barriers are unchecked, as we found no measured one for a metal's passage through a known opening. Against related measurements, mostly on supported sheets or bulk crystals, r²SCAN+rVV10 missed two of our marks. Taking a top under the free atom's energy plus 0.3 eV as passable, it gave 4 of 5 reported outcomes (3 of them inferred with DFT's help), but not the only one that was blocked, Au at bilayer silica. For K on graphene it gave a binding 46% (0.46 eV) stronger, and a height just over 7% lower, than those on graphite, against marks of 25% and 7%. It met our marks on 6 bond lengths in graphene's holes (1.2% off on average; 4 are EXAFS fits of N-doped carbon powders) and on adatoms' sites and magnetism (5 of 6 right, but not Co's site). The search can miss a lower path or minimum. A second one, with other random starts and twice the effort, moved 5 of 58 random cases' barriers by over 0.1 eV: one down by 0.4 eV (53%), and four up by 8 to 14%. Another learned potential led DFT to a barrier over 0.1 eV lower in 2 of 27 (by 4 to 5%), and to such a deeper minimum in 1 of 28 (by 7% of its binding). Cells about twice as large moved 10 barriers by 0.05 eV on average (1.5% of their mean, but 45% of the smallest), and their binding energies by up to 7%, though the cases that depend most on the k-mesh weren't among them. In 4 cases VASP, on the same structures, differed by up to 0.02 eV in the barrier (at most 8%) and up to 0.13 eV in the binding energy (29% of that one)."], "members": [{"member": "O in place of one Te of the upper face", "note": "From above the atom can stop at a height of 2.0 Å, but a way that never rises more than 0.1 eV above that leads on to a minimum that is 0.39 eV lower, in r²SCAN+rVV10 on the coarser k-mesh. So that minimum is taken as the landing. A trap lies on the path, out of which the atom has to climb about 1.3 eV in r²SCAN+rVV10, more than the barrier from above. On the way from below the atom meets a trap, out of which it has to climb about 1.0 eV in r²SCAN+rVV10, more than the barrier from that side.", "r²SCAN+rVV10": 0.89, "HSE06+rVV10": 1.01, "rev-vdW-DF2": 0.88, "RPBE": 0.67}, {"member": "no defect", "note": "A trap lies on the path, out of which the atom has to climb about 1.9 eV in r²SCAN+rVV10, more than the barrier from above.", "r²SCAN+rVV10": 0.82, "HSE06+rVV10": 0.98, "rev-vdW-DF2": 0.79, "RPBE": 0.9}, {"member": "one Mo vacancy", "note": "A trap lies on the path, out of which the atom has to climb about 4.3 eV in r²SCAN+rVV10, more than the barrier from above. In r²SCAN+rVV10 the opening holds the atom 5.4 eV more tightly than the perfect sheet does, so getting away costs more than passing.", "r²SCAN+rVV10": 0.65, "HSE06+rVV10": 0.73, "rev-vdW-DF2": 0.55, "RPBE": 0.58}, {"member": "one Te vacancy in the upper face", "note": "On the way from below the atom meets a trap, out of which it has to climb about 1.0 eV in r²SCAN+rVV10, more than the barrier from that side.", "r²SCAN+rVV10": 2.62, "HSE06+rVV10": 2.78, "rev-vdW-DF2": 2.6, "RPBE": 2.46}, {"member": "two Te vacancies, one in each face and as close as they can be", "note": "A trap lies on the path, out of which the atom has to climb about 0.6 eV in r²SCAN+rVV10, more than the barrier from above. In r²SCAN+rVV10 the opening holds the atom 1.9 eV more tightly than the perfect sheet does, so getting away costs more than passing.", "r²SCAN+rVV10": 0.18, "HSE06+rVV10": 0.3, "rev-vdW-DF2": 0.19, "RPBE": 0.25}], "agreement": {"margin": 0.1, "all methods": {"on_each_member's_sign": {"agree": 5, "disagree": 0}, "on_each_pair's_order": {"agree": 8, "disagree": 0, "too_close_to_tell": 2}}, "HSE06+rVV10 against r²SCAN+rVV10": {"on_each_member's_sign": {"agree": 5, "disagree": 0}, "on_each_pair's_order": {"agree": 9, "disagree": 0, "too_close_to_tell": 1}, "mean_difference": 0.128, "mean_absolute_difference_as_percent_of_the_mean_size": 12.4, "mean_absolute_difference_in_changes_between_members_as_percent_of_their_mean_size": 3.9}, "rev-vdW-DF2 against r²SCAN+rVV10": {"on_each_member's_sign": {"agree": 5, "disagree": 0}, "on_each_pair's_order": {"agree": 9, "disagree": 0, "too_close_to_tell": 1}, "mean_difference": -0.03, "mean_absolute_difference_as_percent_of_the_mean_size": 3.3, "mean_absolute_difference_in_changes_between_members_as_percent_of_their_mean_size": 4.7}, "RPBE against r²SCAN+rVV10": {"on_each_member's_sign": {"agree": 5, "disagree": 0}, "on_each_pair's_order": {"agree": 8, "disagree": 0, "too_close_to_tell": 2}, "mean_difference": -0.06, "mean_absolute_difference_as_percent_of_the_mean_size": 11.6, "mean_absolute_difference_in_changes_between_members_as_percent_of_their_mean_size": 16.2}}}, {"quantity": "the atom's binding energy in the deepest minimum that was found at the opening with the sheet's atoms in their places, from the free atom (positive where it binds), in eV", "methods_and_checks": ["Plane-wave PAW DFT in our DFT code, on a neutral, free-standing sheet. r²SCAN+rVV10 (in TaS₂ and NbS₂, rev-vdW-DF2) relaxed the minima and paths, which the learned potential PET-MAD-S 1.6 proposed, and the other functionals are single points at its structures. The barriers are unchecked, as we found no measured one for a metal's passage through a known opening. Against related measurements, mostly on supported sheets or bulk crystals, r²SCAN+rVV10 missed two of our marks. Taking a top under the free atom's energy plus 0.3 eV as passable, it gave 4 of 5 reported outcomes (3 of them inferred with DFT's help), but not the only one that was blocked, Au at bilayer silica. For K on graphene it gave a binding 46% (0.46 eV) stronger, and a height just over 7% lower, than those on graphite, against marks of 25% and 7%. It met our marks on 6 bond lengths in graphene's holes (1.2% off on average; 4 are EXAFS fits of N-doped carbon powders) and on adatoms' sites and magnetism (5 of 6 right, but not Co's site). The search can miss a lower path or minimum. A second one, with other random starts and twice the effort, moved 5 of 58 random cases' barriers by over 0.1 eV: one down by 0.4 eV (53%), and four up by 8 to 14%. Another learned potential led DFT to a barrier over 0.1 eV lower in 2 of 27 (by 4 to 5%), and to such a deeper minimum in 1 of 28 (by 7% of its binding). Cells about twice as large moved 10 barriers by 0.05 eV on average (1.5% of their mean, but 45% of the smallest), and their binding energies by up to 7%, though the cases that depend most on the k-mesh weren't among them. In 4 cases VASP, on the same structures, differed by up to 0.02 eV in the barrier (at most 8%) and up to 0.13 eV in the binding energy (29% of that one)."], "members": [{"member": "O in place of one Te of the upper face", "r²SCAN+rVV10": 3.75, "HSE06+rVV10": 3.8, "rev-vdW-DF2": 3.97, "RPBE": 2.66}, {"member": "no defect", "note": "In its deepest minimum the guest has opened a bond of the sheet, and pushed one Mo 1.6 Å from its site. That minimum still counts, as each atom keeps at least half of its bonds.", "r²SCAN+rVV10": 4.06, "HSE06+rVV10": 4.14, "rev-vdW-DF2": 4.33, "RPBE": 3.05}, {"member": "one Mo vacancy", "r²SCAN+rVV10": 8.44, "HSE06+rVV10": 8.39, "rev-vdW-DF2": 8.62, "RPBE": 7.45}, {"member": "one Te vacancy in the upper face", "r²SCAN+rVV10": 5.32, "HSE06+rVV10": 4.98, "rev-vdW-DF2": 5.63, "RPBE": 4.48}, {"member": "two Te vacancies, one in each face and as close as they can be", "r²SCAN+rVV10": 4.94, "HSE06+rVV10": 4.65, "rev-vdW-DF2": 5.29, "RPBE": 4.1}], "agreement": {"margin": 0.1, "all methods": {"on_each_member's_sign": {"agree": 5, "disagree": 0}, "on_each_pair's_order": {"agree": 10, "disagree": 0}}, "HSE06+rVV10 against r²SCAN+rVV10": {"on_each_member's_sign": {"agree": 5, "disagree": 0}, "on_each_pair's_order": {"agree": 10, "disagree": 0}, "mean_difference": -0.11, "mean_absolute_difference_as_percent_of_the_mean_size": 3.1, "mean_absolute_difference_in_changes_between_members_as_percent_of_their_mean_size": 11.1}, "rev-vdW-DF2 against r²SCAN+rVV10": {"on_each_member's_sign": {"agree": 5, "disagree": 0}, "on_each_pair's_order": {"agree": 10, "disagree": 0}, "mean_difference": 0.266, "mean_absolute_difference_as_percent_of_the_mean_size": 5.0, "mean_absolute_difference_in_changes_between_members_as_percent_of_their_mean_size": 4.0}, "RPBE against r²SCAN+rVV10": {"on_each_member's_sign": {"agree": 5, "disagree": 0}, "on_each_pair's_order": {"agree": 10, "disagree": 0}, "mean_difference": -0.954, "mean_absolute_difference_as_percent_of_the_mean_size": 18.0, "mean_absolute_difference_in_changes_between_members_as_percent_of_their_mean_size": 6.3}}}]}